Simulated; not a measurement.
{"formula": "Ge(SO4)2", "space_group": "C2/c", "property": "band gap", "method": {"name": "HSE06, without phonons or spin–orbit coupling, but for the values that name the coupling", "program": "dft"}, "notes": ["HSE06's band edges were sought on its k-mesh, at points where the ground state's bands lie at or near their edges, and where its own levels pointed to a narrower gap. So a place that symmetry doesn't fix is usually taken from those bands, and is only rough.", "Coordinates of k are in the reciprocal axes of the conventional cell."], "structure": {"cell": {"a": 12.419, "b": 6.694, "c": 8.568, "beta": 127.56}, "sites": [["Ge", "4e", 0, 0.0124, 0.25], ["S", "8f", 0.0892, 0.2385, 0.5446], ["O", "8f", 0.0532, 0.2194, 0.1474], ["O", "8f", 0.0869, 0.1871, 0.7147], ["O", "8f", 0.1536, 0.0632, 0.511], ["O", "8f", 0.1535, 0.4249, 0.5804]], "relaxed_in": "r²SCAN+rVV10", "starting_structure": "a calculated one from the Alexandria database"}, "values": {"band_gap_eV": 6.07, "gap_type": "indirect", "valence_top_at": "near k = (0, 0.67, 0)", "conduction_bottom_at": "Γ", "least_direct_gap_eV": 6.13, "least_direct_gap_at": "Γ", "band_gap_with_spin_orbit_eV": 6.07}, "ground_state": {"method": "r²SCAN+rVV10", "program": "dft", "energy_above_hull_meV_per_atom": 67, "band_gap_eV": 4.8, "magnetic_order": "none"}, "notes_on_the_results": {"notes": ["Spin–orbit coupling doesn't change the gap in r²SCAN on this structure, and so is taken not to change HSE06's.", "The remaining notes are on the crystal's structure and ground state.", "The crystal lies 67 meV per atom above another structure of this formula, one from our own calculations in space group P-3, whose strongest bonds, judged by their lengths, form layers."], "on_the_method": {"known_error": "In our tests on 19 crystals other than halides to which it gave over 6 eV, HSE06 missed the measured gap, mostly an edge of absorption, by 0.65 eV on average, and was usually too narrow."}}, "run_times": {"this_property": ["HSE06 single point with band energies (22 atoms, 3×3×3 k-mesh, bands at 6 k-points): 19 s on 16 vCPUs (AMD EPYC).", "r²SCAN single point (22 atoms, 36 k-points): 13 s on 4 vCPUs (AMD EPYC).", "r²SCAN single point (22 atoms, 144 k-points): 11 s on 16 vCPUs (AMD EPYC).", "r²SCAN single point with band energies, 2 runs (22 atoms, 36 k-points): 7 s (bands at 34 k-points) and 12 s (bands at 76 k-points) on 16 vCPUs (AMD EPYC).", "r²SCAN single point with band energies (22 atoms, 36 k-points, bands at 15 k-points): 13 s on 4 vCPUs (AMD EPYC).", "r²SCAN+SOC single point with band energies (22 atoms, 36 k-points, with a search for the band edges over many further k-points): 20 s on 16 vCPUs (AMD EPYC).", "Together these used 20 vCPU-minutes.", "Of these, the runs added for a study of the band edges with spin–orbit coupling (methods run: r²SCAN, r²SCAN+SOC) used 15 vCPU-minutes.", "A calculation may also rest on runs that weren't added for it."]}}